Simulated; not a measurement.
{"formula": "RbKC2", "space_group": "Pnma", "property": "electric field gradients and quadrupole couplings", "method": {"name": "r²SCAN", "program": "dft", "known_error": "In our tests on 74 crystals, 83 quadrupole couplings of various elements lay typically 10% from the measured ones, and within 25% four times in five, though small ones can be far off."}, "notes": ["The gradients are for atoms at rest. Vzz is the tensor's principal value of largest size. A coupling is the size of eQVzz/h, for the isotope's tabulated quadrupole moment Q (Stone, IAEA, INDC(NDS)-0833, 2021).", "The remaining notes are on the crystal's structure and ground state.", "The gap in r²SCAN is typically 20 to 30% too narrow, by our tests."], "values": {"sites": {"Rb": {"Vzz_1e21_V_per_m2": -1.72, "asymmetry": 0.6, "isotope": "87Rb", "quadrupole_coupling_size_MHz": 5.54, "highest_NQR_line_MHz": 2.93}, "K": {"Vzz_1e21_V_per_m2": -1.68, "asymmetry": 0.74, "Vzz_axis": "at 53° to its shortest bond (to C)", "isotope": "39K", "quadrupole_coupling_size_MHz": 2.44, "highest_NQR_line_MHz": 1.33}, "C": {"Vzz_1e21_V_per_m2": -6.6, "asymmetry": 0.01}}}, "structure": {"cell": {"a": 7.84, "b": 5.776, "c": 8.954}, "sites": [["Rb", "4c", 0.0257, 0.25, 0.1787], ["K", "4c", 0.1393, 0.25, 0.5902], ["C", "8d", 0.2367, 0.6411, 0.3967]], "relaxed_in": "r²SCAN", "starting_structure": "a calculated one from the Materials Cloud three-dimensional crystals database, as copied in the data set Massive Atomic Diversity"}, "ground_state": {"method": "r²SCAN", "program": "dft", "energy_above_hull_meV_per_atom": 186, "magnetic_order": "none"}, "run_times": {"this_property": ["r²SCAN single point with electric field gradients (16 atoms, 120 k-points): 14 s on 4 vCPUs (AMD EPYC)."]}}